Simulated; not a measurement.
{"title": "The resistivity that dilute Se adds to Ru", "method": "Plane-wave PAW DFT in our DFT code, at 570 eV with a Fermi–Dirac smearing of 0.1 eV. In a small cell of 72 sites, r²SCAN relaxed each defect from one or more shaken starts with no symmetry, and the lowest end was searched for lower electronic and magnetic states in each functional but LAK, which is run without spin, and only where r²SCAN finds no moment. A moment that gains under 0.01 eV is dropped. That form, and up to two within 0.2 eV of it, were then relaxed with their symmetry held in a large cell of 216 sites at the crystal's own lattice, which chose between them. The resistivity is that of a lone defect in the infinite metal, to all orders in the large cell's self-consistent potential (on 4×4×4 k-points), and is averaged over its equivalent sites and orientations. One at.% is one defect for each 100 of the crystal's atoms. PBEsol, RPBE and LAK take the same structure, scaled to their own volume of the crystal. It's the cold, dilute limit, with no phonons, clusters or Kondo effect, and with no spin–orbit coupling unless that is named.", "our tests": "In our r²SCAN tests on about ten symmetric defects in six good metals, a denser mesh or a smearing of 0.04 eV changed the resistivity by at most 2%, and a cell of half the size by at most 4% (or 5% for one very weak scatterer). On 28 impurities' places, about twice as many fresh starts of the same kinds found nothing lower by more than about 0.01 eV, but other kinds of start often did. The functionals' spread is no bound on the error. Where H, B, C, N, O, F, P, S, Cl or Ar stands for a host atom, it was also searched from farther off that site. That found a lower form or pair at about one site in five, as their records say. Other guests had that search only in a few roomy hosts. About 600 of the searched sites also had a wider search in VASP, which led to a still lower form or pair at about 4% of them, so some of the rest probably have one too.", "lab check": "This method passed its lab check on elemental metals. The main method differed from the measured residual resistivities of 67 solutes and vacancies, in 12 elemental metals, by 30% on average, where our limit for passing is 35%. The 6 vacancies were off by a factor of 1.6 on average (5 too high), and the 12 solutes in cobalt by a factor of 1.6 on average (11 too low). The worst was a magnetic solute, too low by a factor of 4.9 in r²SCAN, but within a quarter in three other functionals. The main method differed from 6 less certain values, among them Ru's only two, by a factor of 2.3 on average. We found no measurement for Rh, Ir or a compound.", "host": {"formula": "Ru", "structure": "hcp", "space group": "P6_3/mmc (194)", "a, b and c in r²SCAN, Å": [2.705, 2.705, 4.264]}, "defects": [{"defect": "Se on the Ru site", "the added resistivity in the dilute limit, in µΩ·cm per at.%, as a mean over directions": {"r²SCAN": 9.59, "PBEsol": 9.69, "RPBE": 9.9, "LAK": 9.7}, "the methods' range, as % of their mean": 3, "that resistivity along each axis, in r²SCAN": {"a": 10.1, "c": 8.56}, "that resistivity from the small cell, in r²SCAN": {"relaxed": 9.56, "with the host's atoms left on their sites": 9.06}, "the relaxed defect, in r²SCAN": {"nearest atoms' distances from it, Å (and those of their sites in the perfect crystal)": ["6 Ru at 2.68 (2.64)", "6 Ru at 2.75 (2.70)"], "largest move of a host atom, Å": 0.05, "swelling of the crystal at a fixed number of sites, Å³, from the stress": 2.8, "Bader charge, e": -0.34}, "search": {"starts": 1}}], "series": ["The resistivity of Se in place of an atom in conductors for wiring", "The resistivity of foreign atoms on the Ru site of Ru"], "structures, in r²SCAN": {"crystal": {"primitive vectors, Å": [[2.7045, 0.0, 0.0], [-1.3523, 2.3422, 0.0], [0.0, 0.0, 4.2635]], "atoms, Å": ["Ru 0 1.5615 1.0659", "Ru 1.3523 0.7807 3.1976"], "supercell, in primitive vectors": [[3, -3, 0], [-3, -6, 0], [0, 0, -4]]}, "Se on the Ru site": {"place in the crystal, Å": [0.0, 1.561, 1.066], "nearest atoms, from there": ["Se 0 0 0", "Ru 0 1.579 -2.165", "Ru 0 1.579 2.165", "Ru 1.367 -0.789 -2.165", "Ru 1.367 -0.789 2.165", "Ru -1.367 -0.789 -2.165", "Ru -1.367 -0.789 2.165", "Ru 2.753 0.01 0", "Ru 1.385 2.379 0", "Ru -1.385 2.379 0", "Ru 1.368 -2.389 0", "Ru -1.368 -2.389 0", "Ru -2.753 0.01 0", "Ru 2.705 1.562 -2.136", "Ru 2.705 1.562 2.136", "Ru 0 -3.123 -2.136", "Ru 0 -3.123 2.136", "Ru -2.705 1.562 -2.136", "Ru -2.705 1.562 2.136", "Ru 0 0 4.257", "Ru 0 0 -4.257"]}}, "run_times": ["r²SCAN relaxation of the perfect crystal in our DFT code (2 atoms): 9 s on 8 vCPUs (AMD EPYC).", "r²SCAN relaxations from several starts, without symmetry, in our DFT code (72 atoms): 2,164 s on 16 vCPUs (Intel Xeon).", "r²SCAN search for lower electronic states in our DFT code (72 atoms): 726 s on 16 vCPUs (AMD EPYC).", "PBEsol stresses of the perfect crystal, for its volume, in our DFT code (2 atoms): 14 s on 8 vCPUs (AMD EPYC).", "PBEsol search for lower electronic states in our DFT code (72 atoms): 164 s on 16 vCPUs (AMD EPYC).", "RPBE stresses of the perfect crystal, for its volume, in our DFT code (2 atoms): 15 s on 8 vCPUs (AMD EPYC).", "RPBE search for lower electronic states in our DFT code (72 atoms): 190 s on 16 vCPUs (AMD EPYC).", "r²SCAN relaxation in our DFT code (216 atoms): 524 s on 16 vCPUs (Intel Xeon 6975P-C).", "r²SCAN residual resistivity in our DFT code, 3 runs (72 to 216 atoms): 97 to 1,370 s each on 16 vCPUs (AMD EPYC, AMD EPYC 9755, Intel Xeon 6975P-C).", "PBEsol residual resistivity in our DFT code, in which at least one calculation stopped for want of memory: 437 s on 16 vCPUs (Intel Xeon 6975P-C).", "PBEsol residual resistivity in our DFT code (216 atoms): 30 s on one H100.", "RPBE residual resistivity in our DFT code, in which at least one calculation stopped for want of memory: 826 s on 16 vCPUs (AMD EPYC 9755).", "RPBE residual resistivity in our DFT code (216 atoms): 28 s on one H100.", "LAK stresses of the perfect crystal, for its volume, in our DFT code (2 atoms): 19 s on 8 vCPUs (AMD EPYC).", "LAK residual resistivity in our DFT code, in which at least one calculation stopped for want of memory: 418 s on 16 vCPUs (Intel Xeon 6975P-C).", "LAK residual resistivity in our DFT code (216 atoms): 41 s on one H100.", "r²SCAN single point on the perfect supercell in our DFT code, 2 runs (72 to 216 atoms): 18 to 61 s each on 16 vCPUs (AMD EPYC).", "PBEsol single point on the perfect supercell in our DFT code (216 atoms): 57 s on 16 vCPUs (AMD EPYC).", "RPBE single point on the perfect supercell in our DFT code (216 atoms): 56 s on 16 vCPUs (AMD EPYC).", "r²SCAN stresses of the perfect crystal, for its volume, in our DFT code (2 atoms): 17 s on 8 vCPUs (AMD EPYC)."]}